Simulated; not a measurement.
{"formula": "Tl2CuPdF6", "space_group": "I4/mmm", "property": "orbital make-up of the electronic states", "method": {"name": "r²SCAN+U (U = 3 eV on Cu), with Löwdin's projections of the states", "program": "our DFT code", "known_error": "In our tests on eleven compounds of Cr to Ni, VASP's U, which acts on other orbitals than our DFT code's, gave the d states 1 to 9 points more of the valence edge, in one made the lowest empty state another band's, and moved the d states' centre up by up to 0.4 eV and the anion's p down by up to 0.6 in the five where those were compared, while another choice of orbitals often changes a share by 10 to 60% of itself."}, "notes": ["Our DFT code projects the states on free atoms' orbitals, made orthogonal by Löwdin's method, and our own script averages over energy, so counts and shares are approximate.", "A shell's centre is the mean energy of the middle 80% of its filled states, over all its element's atoms, and its marks are the means around their 10% and 90% points. Its count includes its share of the bonds, so a formally empty shell has one too.", "What a shell has below the lowest energy that is counted, as in the 2s bands of N, O and F, is left out, so its count can be short.", "Energies are from the valence-band top, and states are counted down to −12 eV, or −17 for Tl 6s. A shell may have gaps between its marks, so its centre is a mean and needn't be a level. Weight in a distant band can pull a mark far out, and the centre too.", "The U lowers the filled states of the shell that it acts on and raises the empty ones, so these figures depend on its size.", "The shares of the highest filled and the lowest empty state are means over any states that are degenerate with them. Those within 0.3 eV can differ, since a flatter band nearby can outweigh that state.", "The rest of the states lies in shells that aren't named, such as most elements' outer s, or in no orbital, as between the atoms. Most metals' empty p shells aren't projected on, so their neighbours' counts and shares take in part of that weight.", "These states are calculated without spin–orbit coupling, which would split Tl 6p.", "The remaining notes are on the crystal's structure and ground state.", "r²SCAN+U can choose the wrong magnetic order, or give one to a crystal that really has none.", "Where Cu is beyond divalent, the gap and the moments can be false: r²SCAN with a U gave both to LaCuO₃, whose films are paramagnetic metals (Wang et al., arXiv:2504.07369, 2025).", "With a U, an order of the d orbitals can distort a crystal far more than it really does."], "caution": "The crystal's structure or ground state is in some doubt; see the notes after the results.", "structure": {"cell": {"a": 5.818, "c": 8.831}, "sites": [["Tl", "4d", 0, 0.5, 0.25], ["Cu", "2a", 0, 0, 0], ["Pd", "2b", 0, 0, 0.5], ["F", "4e", 0, 0, 0.2569], ["F", "8h", 0.2346, 0.2346, 0]], "relaxed_in": "r²SCAN+U (U = 3 eV on Cu)", "starting_structure": "a calculated one from the Open Quantum Materials Database"}, "values": {"filled_shells": {"Tl 6s": {"electrons_per_atom": 1.9, "centre_eV": -2.48, "lower_mark_eV": -5.5, "upper_mark_eV": -0.8}, "Tl 6p": {"electrons_per_atom": 0.4, "centre_eV": -3.81, "lower_mark_eV": -5.4, "upper_mark_eV": -1.6}, "Cu 3d": {"electrons_per_atom": 9.1, "centre_eV": -3.52, "lower_mark_eV": -6.0, "upper_mark_eV": -1.7}, "Pd 4d": {"electrons_per_atom": 8.3, "centre_eV": -1.86, "lower_mark_eV": -5.2, "upper_mark_eV": -0.5}, "F 2p": {"electrons_per_atom": 5.6, "centre_eV": -3.69, "lower_mark_eV": -5.7, "upper_mark_eV": -1.6}}, "shares_within_0.3_eV_of_the_valence_band_top_percent": {"Pd 4d": 50, "F 2p": 39, "Cu 3d": 6, "the rest": 4}, "shares_within_0.3_eV_of_the_conduction_band_bottom_percent": {"Pd 4d": 69, "F 2p": 13, "Cu 3d": 8, "Tl 6p": 1, "the rest": 8}, "shares_of_the_highest_filled_state_percent": {"Pd 4d": 47, "F 2p": 43, "Cu 3d": 6, "the rest": 4}, "shares_of_the_lowest_empty_state_percent": {"Pd 4d": 60, "Cu 3d": 16, "F 2p": 7, "Tl 6p": 4, "the rest": 12}}, "ground_state": {"method": "r²SCAN+U", "program": "our DFT code", "energy_above_hull_meV_per_atom": 10, "magnetic_order": "antiferromagnetic"}, "notes_on_the_results": {"notes": ["The remaining notes are on the crystal's structure and ground state.", "The crystal's relaxation began in space group Fm-3m with 10 atoms in the primitive cell, and didn't keep that symmetry.", "The electrons with a U may settle in several states, and this is the lowest that a search found in this cell.", "The crystal has moments on Pd, which has no U, and in our tests on such compounds the gap in r²SCAN+U was typically a third of HSE06's."]}, "run_times": {"this_property": ["Our DFT code, r²SCAN+U single point with density of states (20 atoms, 75 k-points, 700-point k-mesh for the density of states, spin-polarised): 50 s on 16 vCPUs (Intel Xeon)."]}}